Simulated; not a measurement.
{"material": "amorphous Ca₂La₂O₅ on GaN", "family": "amorphous insulators on GaN and silicon carbide", "design": {"channel": "GaN", "host": "La", "guest": "Ca", "share": 0.5, "nitrogen": 0}, "what": "one periodic stack of amorphous Ca₂La₂O₅ and GaN(0001), with two interfaces", "formula": "Ca24Ga120La24H18N120O69", "method": "Quenched from the melt with the learned potential PET-MAD, and partly relaxed in r²SCAN with the channel's inner planes held. The barriers use this stack's line-up, HSE06 edges for the channel, and dielectric-dependent PBE0 edges for the vibrating glass. The channel is two mirrored halves, whose backs are capped with hydrogen and face each other across a gap.", "check_against_measurements": {"summary": "Barriers for holes were compared with 18 photoemission values from three groups, mostly of simple oxides on GaN. A change of insulator within one group's values was 0.63 eV off, against 1.03 eV for predicting no change, but among the metal oxides alone it was hardly better than predicting no change. Barriers for electrons failed the same check (1.6 eV off, no better than no change), and oxynitrides, the interface's own dipole and the other properties are unchecked.", "properties": {"barrier for holes": {"bar": "missed, with an error in a change of 0.63 eV, where 0.5 was allowed and predicting no change gives 1.03", "least_change_taken_as_resolved": "0.65 eV"}}, "failed": {"barrier for electrons": "an error in a change of 1.63 eV, against a bar of 0.50 and 1.60 for predicting no change"}}, "known_limit": "Against 12 measured cases on GaN and SiC, ten of this method's conduction edges were within about 0.8 eV, as often high as low. MgO's was about 3 eV too low, and that of an oxide of Al and Ti 1.5 eV too high. So a change in the barrier for electrons between insulators was no better than predicting none.", "caveats": ["By our own rule, a cell is partly crystallised if its cations' strongest Bragg peak is over half a perfect crystal's. Glassy ones have 0.15 to 0.4 of it, and some lie between.", "The hybrid's gaps of these glasses can miss those of real films by about 2 eV either way. Silica's is 9.9 eV against a measured 8.9 (Afanas'ev and Stesmans, 2000), and MgO's barriers on GaN are 2.3 eV for holes and 0.1 for electrons, against a measured 1.2 and 2.8 (Supardan and colleagues, 2019)."], "against_photoemission": "This very pair wasn't compared. In the check's La₂O₃ on GaN, the barrier for holes is 0.97 eV below one group's measured value. This design may miss by another amount.", "quench_ps": 13.8, "partly_crystallised": false, "strongest_bragg_peak_of_the_cations": 0.247, "barriers_ev": {"electrons": 1.202, "holes": 0.7}, "r2scan_gap_at_one_k_point_ev": 2.111, "largest_force_left_ev_angstrom": 0.102, "structure_from_learned_potential": {"lattice_angstrom": [[9.567, 5.524, 0.0], [-9.567, 5.524, 0.0], [0.0, 0.0, 51.763]], "sites_fractional": [["Ga", 0.0091, 0.4991, 0.5423], ["Ga", 0.1723, 0.832, 0.5424], ["Ga", 0.0008, 0.0012, 0.5351], ["Ga", 0.158, 0.323, 0.5445], ["Ga", 0.3353, 0.6687, 0.5296], ["Ga", 0.3385, 0.1658, 0.5455], ["Ga", 0.4933, 0.499, 0.543], ["Ga", 0.6654, 0.8306, 0.5457], ["Ga", 0.4994, 0.0004, 0.5428], ["Ga", 0.6745, 0.3577, 0.5406], ["Ga", 0.8378, 0.6722, 0.5436], ["Ga", 0.8278, 0.1747, 0.5451], ["N", 0.1666, 0.6665, 0.5271], ["N", 0.3342, 0.0012, 0.5299], ["N", 0.1723, 0.1664, 0.5301], ["N", 0.3245, 0.4936, 0.529], ["N", 0.5061, 0.8367, 0.5291], ["N", 0.4954, 0.3352, 0.5298], ["N", 0.6659, 0.6657, 0.5309], ["N", 0.8308, 0.0028, 0.532], ["N", 0.6642, 0.1758, 0.5305], ["N", 0.8491, 0.513, 0.5292], ["N", 0.0055, 0.836, 0.5292], ["N", 0.9977, 0.3279, 0.5298], ["Ga", 0.1625, 0.6663, 0.49], ["Ga", 0.3335, 0.0009, 0.4925], ["Ga", 0.1702, 0.1686, 0.4918], ["Ga", 0.3323, 0.4947, 0.4909], ["Ga", 0.5052, 0.8384, 0.4908], ["Ga", 0.4989, 0.3327, 0.4923], ["Ga", 0.6667, 0.6664, 0.493], ["Ga", 0.8309, 0.0009, 0.4923], ["Ga", 0.6668, 0.1686, 0.4927], ["Ga", 0.8356, 0.5019, 0.4918], ["Ga", 0.0004, 0.8315, 0.4913], ["Ga", 0.9996, 0.3322, 0.4925], ["N", 0.0, 0.5, 0.4795], ["N", 0.1667, 0.8333, 0.4795], ["N", 0.0, 0.0, 0.4795], ["N", 0.1667, 0.3333, 0.4795], ["N", 0.3333, 0.6667, 0.4795], ["N", 0.3333, 0.1667, 0.4795], ["N", 0.5, 0.5, 0.4795], ["N", 0.6667, 0.8333, 0.4795], ["N", 0.5, 0.0, 0.4795], ["N", 0.6667, 0.3333, 0.4795], ["N", 0.8333, 0.6667, 0.4795], ["N", 0.8333, 0.1667, 0.4795], ["Ga", 0.0, 0.5, 0.4417], ["Ga", 0.1667, 0.8333, 0.4417], ["Ga", 0.0, 0.0, 0.4417], ["Ga", 0.1667, 0.3333, 0.4417], ["Ga", 0.3333, 0.6667, 0.4417], ["Ga", 0.3333, 0.1667, 0.4417], ["Ga", 0.5, 0.5, 0.4417], ["Ga", 0.6667, 0.8333, 0.4417], ["Ga", 0.5, 0.0, 0.4417], ["Ga", 0.6667, 0.3333, 0.4417], ["Ga", 0.8333, 0.6667, 0.4417], ["Ga", 0.8333, 0.1667, 0.4417], ["N", 0.1667, 0.6667, 0.4293], ["N", 0.3333, 1.0, 0.4293], ["N", 0.1667, 0.1667, 0.4293], ["N", 0.3333, 0.5, 0.4293], ["N", 0.5, 0.8333, 0.4293], ["N", 0.5, 0.3333, 0.4293], ["N", 0.6667, 0.6667, 0.4293], ["N", 0.8333, 1.0, 0.4293], ["N", 0.6667, 0.1667, 0.4293], ["N", 0.8333, 0.5, 0.4293], ["N", 0.0, 0.8333, 0.4293], ["N", 1.0, 0.3333, 0.4293], ["Ga", 0.1667, 0.6667, 0.3915], ["Ga", 0.3333, 1.0, 0.3915], ["Ga", 0.1667, 0.1667, 0.3915], ["Ga", 0.3333, 0.5, 0.3915], ["Ga", 0.5, 0.8333, 0.3915], ["Ga", 0.5, 0.3333, 0.3915], ["Ga", 0.6667, 0.6667, 0.3915], ["Ga", 0.8333, 1.0, 0.3915], ["Ga", 0.6667, 0.1667, 0.3915], ["Ga", 0.8333, 0.5, 0.3915], ["Ga", 0.0, 0.8333, 0.3915], ["Ga", 1.0, 0.3333, 0.3915], ["N", 0.0, 0.5, 0.3791], ["N", 0.1667, 0.8333, 0.3791], ["N", 0.0, 0.0, 0.3791], ["N", 0.1667, 0.3333, 0.3791], ["N", 0.3333, 0.6667, 0.3791], ["N", 0.3333, 0.1667, 0.3791], ["N", 0.5, 0.5, 0.3791], ["N", 0.6667, 0.8333, 0.3791], ["N", 0.5, 0.0, 0.3791], ["N", 0.6667, 0.3333, 0.3791], ["N", 0.8333, 0.6667, 0.3791], ["N", 0.8333, 0.1667, 0.3791], ["Ga", 0.0, 0.5, 0.3413], ["Ga", 0.1667, 0.8333, 0.3413], ["Ga", 0.0, 0.0, 0.3413], ["Ga", 0.1667, 0.3333, 0.3413], ["Ga", 0.3333, 0.6667, 0.3413], ["Ga", 0.3333, 0.1667, 0.3413], ["Ga", 0.5, 0.5, 0.3413], ["Ga", 0.6667, 0.8333, 0.3413], ["Ga", 0.5, 0.0, 0.3413], ["Ga", 0.6667, 0.3333, 0.3413], ["Ga", 0.8333, 0.6667, 0.3413], ["Ga", 0.8333, 0.1667, 0.3413], ["N", 0.1667, 0.6667, 0.329], ["N", 0.3333, 1.0, 0.329], ["N", 0.1667, 0.1667, 0.329], ["N", 0.3333, 0.5, 0.329], ["N", 0.5, 0.8333, 0.329], ["N", 0.5, 0.3333, 0.329], ["N", 0.6667, 0.6667, 0.329], ["N", 0.8333, 1.0, 0.329], ["N", 0.6667, 0.1667, 0.329], ["N", 0.8333, 0.5, 0.329], ["N", 0.0, 0.8333, 0.329], ["N", 1.0, 0.3333, 0.329], ["H", 0.3333, 1.0, 0.3093], ["H", 0.1667, 0.1667, 0.3093], ["H", 0.3333, 0.5, 0.3093], ["H", 0.5, 0.8333, 0.3093], ["H", 0.6667, 0.6667, 0.3093], ["H", 0.6667, 0.1667, 0.3093], ["H", 0.8333, 0.5, 0.3093], ["H", 0.0, 0.8333, 0.3093], ["H", 1.0, 0.3333, 0.3093], ["Ga", 0.9923, 0.5148, 0.001], ["Ga", 0.1644, 0.8348, 0.01], ["Ga", 0.9968, 0.9944, 0.9975], ["Ga", 0.1729, 0.3353, 0.9987], ["Ga", 0.3288, 0.6621, 0.9992], ["Ga", 0.3311, 0.1605, 0.9995], ["Ga", 0.507, 0.4999, 0.9983], ["Ga", 0.6701, 0.8372, 0.9972], ["Ga", 0.4937, 0.989, 0.0006], ["Ga", 0.6647, 0.3285, 1.0], ["Ga", 0.8447, 0.6615, 0.0009], ["Ga", 0.8413, 0.1741, 0.998], ["N", 0.1667, 0.6674, 0.0136], ["N", 0.3345, 0.9992, 0.0143], ["N", 0.1633, 0.1629, 0.0113], ["N", 0.3384, 0.5007, 0.0116], ["N", 0.4985, 0.8252, 0.0122], ["N", 0.4973, 0.3289, 0.0118], ["N", 0.6767, 0.6706, 0.0103], ["N", 0.8362, 0.0045, 0.0109], ["N", 0.6652, 0.1594, 0.011], ["N", 0.8228, 0.4903, 0.0153], ["N", 0.9976, 0.8344, 0.0141], ["N", 0.0059, 0.3464, 0.0102], ["Ga", 0.1672, 0.6641, 0.0516], ["Ga", 0.3365, 0.0031, 0.0518], ["Ga", 0.1659, 0.1659, 0.0493], ["Ga", 0.3344, 0.4997, 0.0495], ["Ga", 0.5004, 0.8319, 0.0497], ["Ga", 0.5001, 0.3335, 0.0496], ["Ga", 0.6675, 0.6674, 0.049], ["Ga", 0.8334, 0.0005, 0.049], ["Ga", 0.6673, 0.1662, 0.0494], ["Ga", 0.8316, 0.4985, 0.0517], ["Ga", 0.9967, 0.834, 0.0517], ["Ga", 0.0008, 0.3345, 0.0492], ["N", 0.0, 0.5, 0.0625], ["N", 0.1667, 0.8333, 0.0625], ["N", 0.0, 0.0, 0.0625], ["N", 0.1667, 0.3333, 0.0625], ["N", 0.3333, 0.6667, 0.0625], ["N", 0.3333, 0.1667, 0.0625], ["N", 0.5, 0.5, 0.0625], ["N", 0.6667, 0.8333, 0.0625], ["N", 0.5, 0.0, 0.0625], ["N", 0.6667, 0.3333, 0.0625], ["N", 0.8333, 0.6667, 0.0625], ["N", 0.8333, 0.1667, 0.0625], ["Ga", 0.0, 0.5, 0.1003], ["Ga", 0.1667, 0.8333, 0.1003], ["Ga", 0.0, 0.0, 0.1003], ["Ga", 0.1667, 0.3333, 0.1003], ["Ga", 0.3333, 0.6667, 0.1003], ["Ga", 0.3333, 0.1667, 0.1003], ["Ga", 0.5, 0.5, 0.1003], ["Ga", 0.6667, 0.8333, 0.1003], ["Ga", 0.5, 0.0, 0.1003], ["Ga", 0.6667, 0.3333, 0.1003], ["Ga", 0.8333, 0.6667, 0.1003], ["Ga", 0.8333, 0.1667, 0.1003], ["N", 0.1667, 0.6667, 0.1127], ["N", 0.3333, 1.0, 0.1127], ["N", 0.1667, 0.1667, 0.1127], ["N", 0.3333, 0.5, 0.1127], ["N", 0.5, 0.8333, 0.1127], ["N", 0.5, 0.3333, 0.1127], ["N", 0.6667, 0.6667, 0.1127], ["N", 0.8333, 1.0, 0.1127], ["N", 0.6667, 0.1667, 0.1127], ["N", 0.8333, 0.5, 0.1127], ["N", 0.0, 0.8333, 0.1127], ["N", 1.0, 0.3333, 0.1127], ["Ga", 0.1667, 0.6667, 0.1505], ["Ga", 0.3333, 1.0, 0.1505], ["Ga", 0.1667, 0.1667, 0.1505], ["Ga", 0.3333, 0.5, 0.1505], ["Ga", 0.5, 0.8333, 0.1505], ["Ga", 0.5, 0.3333, 0.1505], ["Ga", 0.6667, 0.6667, 0.1505], ["Ga", 0.8333, 1.0, 0.1505], ["Ga", 0.6667, 0.1667, 0.1505], ["Ga", 0.8333, 0.5, 0.1505], ["Ga", 0.0, 0.8333, 0.1505], ["Ga", 1.0, 0.3333, 0.1505], ["N", 0.0, 0.5, 0.1629], ["N", 0.1667, 0.8333, 0.1629], ["N", 0.0, 0.0, 0.1629], ["N", 0.1667, 0.3333, 0.1629], ["N", 0.3333, 0.6667, 0.1629], ["N", 0.3333, 0.1667, 0.1629], ["N", 0.5, 0.5, 0.1629], ["N", 0.6667, 0.8333, 0.1629], ["N", 0.5, 0.0, 0.1629], ["N", 0.6667, 0.3333, 0.1629], ["N", 0.8333, 0.6667, 0.1629], ["N", 0.8333, 0.1667, 0.1629], ["Ga", 0.0, 0.5, 0.2007], ["Ga", 0.1667, 0.8333, 0.2007], ["Ga", 0.0, 0.0, 0.2007], ["Ga", 0.1667, 0.3333, 0.2007], ["Ga", 0.3333, 0.6667, 0.2007], ["Ga", 0.3333, 0.1667, 0.2007], ["Ga", 0.5, 0.5, 0.2007], ["Ga", 0.6667, 0.8333, 0.2007], ["Ga", 0.5, 0.0, 0.2007], ["Ga", 0.6667, 0.3333, 0.2007], ["Ga", 0.8333, 0.6667, 0.2007], ["Ga", 0.8333, 0.1667, 0.2007], ["N", 0.1667, 0.6667, 0.2131], ["N", 0.3333, 1.0, 0.2131], ["N", 0.1667, 0.1667, 0.2131], ["N", 0.3333, 0.5, 0.2131], ["N", 0.5, 0.8333, 0.2131], ["N", 0.5, 0.3333, 0.2131], ["N", 0.6667, 0.6667, 0.2131], ["N", 0.8333, 1.0, 0.2131], ["N", 0.6667, 0.1667, 0.2131], ["N", 0.8333, 0.5, 0.2131], ["N", 0.0, 0.8333, 0.2131], ["N", 1.0, 0.3333, 0.2131], ["H", 0.3333, 1.0, 0.2328], ["H", 0.1667, 0.1667, 0.2328], ["H", 0.3333, 0.5, 0.2328], ["H", 0.5, 0.8333, 0.2328], ["H", 0.6667, 0.6667, 0.2328], ["H", 0.6667, 0.1667, 0.2328], ["H", 0.8333, 0.5, 0.2328], ["H", 0.0, 0.8333, 0.2328], ["H", 1.0, 0.3333, 0.2328], ["O", 0.8716, 0.7316, 0.5775], ["La", 0.831, 0.6168, 0.7296], ["O", 0.3936, 0.564, 0.6858], ["O", 0.502, 0.9934, 0.5776], ["O", 0.4191, 0.6307, 0.9033], ["O", 0.0338, 0.8294, 0.8168], ["La", 0.9407, 0.9216, 0.6082], ["Ca", 0.4893, 0.3094, 0.9447], ["O", 0.2436, 0.4778, 0.6209], ["Ca", 0.2512, 0.4729, 0.7198], ["O", 0.7429, 0.7691, 0.6294], ["O", 0.6607, 0.8543, 0.9621], ["Ca", 0.2559, 0.8673, 0.8327], ["O", 0.2485, 0.7872, 0.6759], ["O", 0.8634, 0.2054, 0.9622], ["O", 0.563, 0.8365, 0.6625], ["O", 0.5245, 0.9811, 0.7144], ["Ca", 0.8234, 0.9044, 0.9324], ["O", 0.3322, 0.0261, 0.7465], ["La", 0.1995, 0.263, 0.8807], ["La", 0.6357, 0.9308, 0.6187], ["O", 0.9278, 0.5543, 0.7778], ["La", 0.6456, 0.0999, 0.9422], ["Ca", 0.2703, 0.8398, 0.7173], ["O", 0.2869, 0.1745, 0.7904], ["Ca", 0.3094, 0.9386, 0.6062], ["La", 0.4476, 0.1334, 0.8842], ["O", 0.0528, 0.3836, 0.7481], ["La", 0.2341, 0.8144, 0.9471], ["O", 0.5248, 0.5044, 0.9632], ["O", 0.57, 0.4539, 0.6333], ["Ca", 0.8752, 0.1639, 0.8843], ["O", 0.3564, 0.3899, 0.7465], ["O", 0.6615, 0.6988, 0.7232], ["O", 0.4519, 0.9546, 0.9659], ["O", 0.4859, 0.9937, 0.8524], ["O", 0.8666, 0.3319, 0.8191], ["O", 0.5658, 0.512, 0.799], ["O", 0.8101, 0.593, 0.6815], ["O", 0.3413, 0.8783, 0.9085], ["La", 0.9933, 0.3181, 0.6097], ["La", 0.6038, 0.2181, 0.5939], ["Ca", 0.7982, 0.9316, 0.7704], ["O", 0.9549, 0.6299, 0.9742], ["La", 0.0786, 0.4167, 0.8373], ["O", 0.3617, 0.4469, 0.8513], ["La", 0.4322, 0.664, 0.8242], ["O", 0.6391, 0.2699, 0.9143], ["Ca", 0.162, 0.137, 0.9438], ["O", 0.8045, 0.7271, 0.7701], ["O", 0.5296, 0.085, 0.6292], ["O", 0.1846, 0.7937, 0.5757], ["O", 0.0692, 0.3976, 0.8865], ["O", 0.6884, 0.432, 0.5735], ["Ca", 0.028, 0.6997, 0.6594], ["Ca", 0.5233, 0.7774, 0.7057], ["O", 0.6701, 0.2127, 0.6775], ["O", 0.3598, 0.1656, 0.5813], ["La", 0.565, 0.5729, 0.8832], ["Ca", 0.9893, 0.6391, 0.5973], ["O", 0.3516, 0.6925, 0.7396], ["Ca", 0.3365, 0.3376, 0.6047], ["O", 0.3805, 0.7801, 0.6177], ["La", 0.4626, 0.2518, 0.7574], ["O", 0.5978, 0.7405, 0.8563], ["O", 0.2241, 0.4827, 0.8002], ["O", 0.5782, 0.3089, 0.8524], ["O", 0.7008, 0.9983, 0.9073], ["Ca", 0.7269, 0.3986, 0.6538], ["O", 0.6871, 0.3399, 0.9648], ["La", 0.3103, 0.6261, 0.5873], ["O", 0.1844, 0.3293, 0.9631], ["La", 0.1266, 0.9183, 0.7724], ["O", 0.0571, 0.5017, 0.5765], ["O", 0.2594, 0.117, 0.8534], ["O", 0.9323, 0.4922, 0.6326], ["La", 0.4215, 0.312, 0.8245], ["O", 0.0778, 0.8424, 0.6254], ["O", 0.8055, 0.2019, 0.5794], ["Ca", 0.6574, 0.6028, 0.5967], ["O", 0.9898, 0.9522, 0.963], ["O", 0.5783, 0.1809, 0.7882], ["O", 0.4503, 0.5103, 0.577], ["O", 0.3271, 0.1249, 0.965], ["O", 0.6544, 0.8188, 0.5807], ["La", 0.8252, 0.6251, 0.8057], ["O", 0.0621, 0.763, 0.7357], ["Ca", 0.517, 0.8588, 0.883], ["La", 0.8385, 0.314, 0.7736], ["La", 0.7379, 0.189, 0.7136], ["O", 0.3442, 0.242, 0.9095], ["O", 0.0099, 0.1792, 0.8496], ["La", 0.5334, 0.6145, 0.7612], ["O", 0.7045, 0.3546, 0.7383], ["Ca", 0.1612, 0.6083, 0.7697], ["O", 0.2456, 0.6675, 0.8483], ["O", 0.7376, 0.6634, 0.9157], ["La", 0.8201, 0.529, 0.9352], ["O", 0.2789, 0.8299, 0.7903], ["O", 0.0194, 0.1586, 0.9142], ["Ca", 0.0649, 0.0443, 0.8254], ["O", 0.0534, 0.592, 0.9254], ["O", 0.5673, 0.8045, 0.7872], ["O", 0.1414, 0.2829, 0.5789], ["O", 0.7364, 0.0824, 0.7554], ["O", 0.8897, 0.0849, 0.623], ["Ca", 0.1632, 0.2873, 0.7736], ["La", 0.0524, 0.3734, 0.9374], ["Ca", 0.6433, 0.1784, 0.8291], ["O", 0.2831, 0.6462, 0.9641], ["Ca", 0.3192, 0.6513, 0.6541], ["O", 0.0089, 0.0581, 0.7833], ["La", 0.6215, 0.6299, 0.6644], ["Ca", 0.4782, 0.6578, 0.9458], ["La", 0.4899, 0.9476, 0.766], ["Ca", 0.4809, 0.9932, 0.6689], ["Ca", 0.2125, 0.6318, 0.892]]}, "structure_after_r2scan": {"lattice_angstrom": [[9.567, 5.524, 0.0], [-9.567, 5.524, 0.0], [0.0, 0.0, 51.763]], "sites_fractional": [["Ga", 0.0087, 0.4972, 0.5424], ["Ga", 0.1715, 0.8311, 0.5427], ["Ga", 0.0007, 0.0009, 0.5357], ["Ga", 0.158, 0.322, 0.5444], ["Ga", 0.3347, 0.6682, 0.5301], ["Ga", 0.3384, 0.1642, 0.5454], ["Ga", 0.4932, 0.497, 0.5428], ["Ga", 0.6636, 0.8277, 0.5457], ["Ga", 0.4989, 0.999, 0.5429], ["Ga", 0.6749, 0.3555, 0.5411], ["Ga", 0.8389, 0.6723, 0.5435], ["Ga", 0.827, 0.1724, 0.5454], ["N", 0.166, 0.6653, 0.5273], ["N", 0.3337, 0.9996, 0.5299], ["N", 0.1723, 0.1655, 0.53], ["N", 0.3249, 0.4936, 0.5291], ["N", 0.5055, 0.8357, 0.529], ["N", 0.4964, 0.3339, 0.5298], ["N", 0.666, 0.6641, 0.5308], ["N", 0.8298, 0.0008, 0.532], ["N", 0.6641, 0.1746, 0.5306], ["N", 0.8488, 0.5118, 0.5293], ["N", 0.0055, 0.836, 0.5291], ["N", 0.9971, 0.3262, 0.5298], ["Ga", 0.1625, 0.6662, 0.4903], ["Ga", 0.3335, 0.0008, 0.4927], ["Ga", 0.1701, 0.1683, 0.492], ["Ga", 0.3322, 0.4948, 0.4911], ["Ga", 0.505, 0.8382, 0.491], ["Ga", 0.499, 0.3325, 0.4924], ["Ga", 0.6668, 0.6662, 0.493], ["Ga", 0.8308, 0.0008, 0.4926], ["Ga", 0.6667, 0.1686, 0.4929], ["Ga", 0.8356, 0.5018, 0.4921], ["Ga", 0.0005, 0.8318, 0.4915], ["Ga", 0.9993, 0.332, 0.4926], ["N", 0.0, 0.5, 0.4795], ["N", 0.1667, 0.8333, 0.4795], ["N", 0.0, 0.0, 0.4795], ["N", 0.1667, 0.3333, 0.4795], ["N", 0.3333, 0.6667, 0.4795], ["N", 0.3333, 0.1667, 0.4795], ["N", 0.5, 0.5, 0.4795], ["N", 0.6667, 0.8333, 0.4795], ["N", 0.5, 0.0, 0.4795], ["N", 0.6667, 0.3333, 0.4795], ["N", 0.8333, 0.6667, 0.4795], ["N", 0.8333, 0.1667, 0.4795], ["Ga", 0.0, 0.5, 0.4417], ["Ga", 0.1667, 0.8333, 0.4417], ["Ga", 0.0, 0.0, 0.4417], ["Ga", 0.1667, 0.3333, 0.4417], ["Ga", 0.3333, 0.6667, 0.4417], ["Ga", 0.3333, 0.1667, 0.4417], ["Ga", 0.5, 0.5, 0.4417], ["Ga", 0.6667, 0.8333, 0.4417], ["Ga", 0.5, 0.0, 0.4417], ["Ga", 0.6667, 0.3333, 0.4417], ["Ga", 0.8333, 0.6667, 0.4417], ["Ga", 0.8333, 0.1667, 0.4417], ["N", 0.1667, 0.6667, 0.4293], ["N", 0.3333, 1.0, 0.4293], ["N", 0.1667, 0.1667, 0.4293], ["N", 0.3333, 0.5, 0.4293], ["N", 0.5, 0.8333, 0.4293], ["N", 0.5, 0.3333, 0.4293], ["N", 0.6667, 0.6667, 0.4293], ["N", 0.8333, 1.0, 0.4293], ["N", 0.6667, 0.1667, 0.4293], ["N", 0.8333, 0.5, 0.4293], ["N", 0.0, 0.8333, 0.4293], ["N", 1.0, 0.3333, 0.4293], ["Ga", 0.1667, 0.6667, 0.3915], ["Ga", 0.3333, 1.0, 0.3915], ["Ga", 0.1667, 0.1667, 0.3915], ["Ga", 0.3333, 0.5, 0.3915], ["Ga", 0.5, 0.8333, 0.3915], ["Ga", 0.5, 0.3333, 0.3915], ["Ga", 0.6667, 0.6667, 0.3915], ["Ga", 0.8333, 1.0, 0.3915], ["Ga", 0.6667, 0.1667, 0.3915], ["Ga", 0.8333, 0.5, 0.3915], ["Ga", 0.0, 0.8333, 0.3915], ["Ga", 1.0, 0.3333, 0.3915], ["N", 0.0, 0.5, 0.3791], ["N", 0.1667, 0.8333, 0.3791], ["N", 0.0, 0.0, 0.3791], ["N", 0.1667, 0.3333, 0.3791], ["N", 0.3333, 0.6667, 0.3791], ["N", 0.3333, 0.1667, 0.3791], ["N", 0.5, 0.5, 0.3791], ["N", 0.6667, 0.8333, 0.3791], ["N", 0.5, 0.0, 0.3791], ["N", 0.6667, 0.3333, 0.3791], ["N", 0.8333, 0.6667, 0.3791], ["N", 0.8333, 0.1667, 0.3791], ["Ga", 0.0, 0.5, 0.3413], ["Ga", 0.1667, 0.8333, 0.3413], ["Ga", 0.0, 0.0, 0.3413], ["Ga", 0.1667, 0.3333, 0.3413], ["Ga", 0.3333, 0.6667, 0.3413], ["Ga", 0.3333, 0.1667, 0.3413], ["Ga", 0.5, 0.5, 0.3413], ["Ga", 0.6667, 0.8333, 0.3413], ["Ga", 0.5, 0.0, 0.3413], ["Ga", 0.6667, 0.3333, 0.3413], ["Ga", 0.8333, 0.6667, 0.3413], ["Ga", 0.8333, 0.1667, 0.3413], ["N", 0.1667, 0.6667, 0.329], ["N", 0.3333, 1.0, 0.329], ["N", 0.1667, 0.1667, 0.329], ["N", 0.3333, 0.5, 0.329], ["N", 0.5, 0.8333, 0.329], ["N", 0.5, 0.3333, 0.329], ["N", 0.6667, 0.6667, 0.329], ["N", 0.8333, 1.0, 0.329], ["N", 0.6667, 0.1667, 0.329], ["N", 0.8333, 0.5, 0.329], ["N", 0.0, 0.8333, 0.329], ["N", 1.0, 0.3333, 0.329], ["H", 0.3333, 1.0, 0.3093], ["H", 0.1667, 0.1667, 0.3093], ["H", 0.3333, 0.5, 0.3093], ["H", 0.5, 0.8333, 0.3093], ["H", 0.6667, 0.6667, 0.3093], ["H", 0.6667, 0.1667, 0.3093], ["H", 0.8333, 0.5, 0.3093], ["H", 0.0, 0.8333, 0.3093], ["H", 1.0, 0.3333, 0.3093], ["Ga", 0.9923, 0.5151, 0.0006], ["Ga", 0.1638, 0.8345, 0.0091], ["Ga", 0.9959, 0.9942, 0.9979], ["Ga", 0.172, 0.3347, 0.9984], ["Ga", 0.3288, 0.6618, 0.9994], ["Ga", 0.3308, 0.1612, 0.9998], ["Ga", 0.5062, 0.5, 0.9986], ["Ga", 0.6696, 0.8374, 0.9975], ["Ga", 0.4925, 0.9884, 0.0004], ["Ga", 0.6646, 0.3292, 0.9999], ["Ga", 0.8448, 0.6621, 0.0007], ["Ga", 0.8399, 0.1732, 0.998], ["N", 0.1664, 0.6674, 0.0136], ["N", 0.3336, 0.9988, 0.0142], ["N", 0.1628, 0.1632, 0.0115], ["N", 0.3371, 0.4997, 0.0117], ["N", 0.4979, 0.8254, 0.0124], ["N", 0.4976, 0.3295, 0.0121], ["N", 0.6766, 0.6707, 0.0105], ["N", 0.8356, 0.0047, 0.0112], ["N", 0.6645, 0.1595, 0.011], ["N", 0.8234, 0.4911, 0.0152], ["N", 0.9975, 0.834, 0.0142], ["N", 0.005, 0.3457, 0.0102], ["Ga", 0.1671, 0.6643, 0.0514], ["Ga", 0.3361, 0.0027, 0.0515], ["Ga", 0.1658, 0.166, 0.0492], ["Ga", 0.3341, 0.4995, 0.0494], ["Ga", 0.5002, 0.8319, 0.0497], ["Ga", 0.5001, 0.3335, 0.0496], ["Ga", 0.6678, 0.6675, 0.0489], ["Ga", 0.8333, 0.0006, 0.049], ["Ga", 0.6671, 0.1661, 0.0492], ["Ga", 0.8316, 0.4985, 0.0515], ["Ga", 0.9969, 0.8339, 0.0516], ["Ga", 0.0008, 0.3348, 0.049], ["N", 0.0, 0.5, 0.0625], ["N", 0.1667, 0.8333, 0.0625], ["N", 0.0, 0.0, 0.0625], ["N", 0.1667, 0.3333, 0.0625], ["N", 0.3333, 0.6667, 0.0625], ["N", 0.3333, 0.1667, 0.0625], ["N", 0.5, 0.5, 0.0625], ["N", 0.6667, 0.8333, 0.0625], ["N", 0.5, 0.0, 0.0625], ["N", 0.6667, 0.3333, 0.0625], ["N", 0.8333, 0.6667, 0.0625], ["N", 0.8333, 0.1667, 0.0625], ["Ga", 0.0, 0.5, 0.1003], ["Ga", 0.1667, 0.8333, 0.1003], ["Ga", 0.0, 0.0, 0.1003], ["Ga", 0.1667, 0.3333, 0.1003], ["Ga", 0.3333, 0.6667, 0.1003], ["Ga", 0.3333, 0.1667, 0.1003], ["Ga", 0.5, 0.5, 0.1003], ["Ga", 0.6667, 0.8333, 0.1003], ["Ga", 0.5, 0.0, 0.1003], ["Ga", 0.6667, 0.3333, 0.1003], ["Ga", 0.8333, 0.6667, 0.1003], ["Ga", 0.8333, 0.1667, 0.1003], ["N", 0.1667, 0.6667, 0.1127], ["N", 0.3333, 1.0, 0.1127], ["N", 0.1667, 0.1667, 0.1127], ["N", 0.3333, 0.5, 0.1127], ["N", 0.5, 0.8333, 0.1127], ["N", 0.5, 0.3333, 0.1127], ["N", 0.6667, 0.6667, 0.1127], ["N", 0.8333, 1.0, 0.1127], ["N", 0.6667, 0.1667, 0.1127], ["N", 0.8333, 0.5, 0.1127], ["N", 0.0, 0.8333, 0.1127], ["N", 1.0, 0.3333, 0.1127], ["Ga", 0.1667, 0.6667, 0.1505], ["Ga", 0.3333, 1.0, 0.1505], ["Ga", 0.1667, 0.1667, 0.1505], ["Ga", 0.3333, 0.5, 0.1505], ["Ga", 0.5, 0.8333, 0.1505], ["Ga", 0.5, 0.3333, 0.1505], ["Ga", 0.6667, 0.6667, 0.1505], ["Ga", 0.8333, 1.0, 0.1505], ["Ga", 0.6667, 0.1667, 0.1505], ["Ga", 0.8333, 0.5, 0.1505], ["Ga", 0.0, 0.8333, 0.1505], ["Ga", 1.0, 0.3333, 0.1505], ["N", 0.0, 0.5, 0.1629], ["N", 0.1667, 0.8333, 0.1629], ["N", 0.0, 0.0, 0.1629], ["N", 0.1667, 0.3333, 0.1629], ["N", 0.3333, 0.6667, 0.1629], ["N", 0.3333, 0.1667, 0.1629], ["N", 0.5, 0.5, 0.1629], ["N", 0.6667, 0.8333, 0.1629], ["N", 0.5, 0.0, 0.1629], ["N", 0.6667, 0.3333, 0.1629], ["N", 0.8333, 0.6667, 0.1629], ["N", 0.8333, 0.1667, 0.1629], ["Ga", 0.0, 0.5, 0.2007], ["Ga", 0.1667, 0.8333, 0.2007], ["Ga", 0.0, 0.0, 0.2007], ["Ga", 0.1667, 0.3333, 0.2007], ["Ga", 0.3333, 0.6667, 0.2007], ["Ga", 0.3333, 0.1667, 0.2007], ["Ga", 0.5, 0.5, 0.2007], ["Ga", 0.6667, 0.8333, 0.2007], ["Ga", 0.5, 0.0, 0.2007], ["Ga", 0.6667, 0.3333, 0.2007], ["Ga", 0.8333, 0.6667, 0.2007], ["Ga", 0.8333, 0.1667, 0.2007], ["N", 0.1667, 0.6667, 0.2131], ["N", 0.3333, 1.0, 0.2131], ["N", 0.1667, 0.1667, 0.2131], ["N", 0.3333, 0.5, 0.2131], ["N", 0.5, 0.8333, 0.2131], ["N", 0.5, 0.3333, 0.2131], ["N", 0.6667, 0.6667, 0.2131], ["N", 0.8333, 1.0, 0.2131], ["N", 0.6667, 0.1667, 0.2131], ["N", 0.8333, 0.5, 0.2131], ["N", 0.0, 0.8333, 0.2131], ["N", 1.0, 0.3333, 0.2131], ["H", 0.3333, 1.0, 0.2328], ["H", 0.1667, 0.1667, 0.2328], ["H", 0.3333, 0.5, 0.2328], ["H", 0.5, 0.8333, 0.2328], ["H", 0.6667, 0.6667, 0.2328], ["H", 0.6667, 0.1667, 0.2328], ["H", 0.8333, 0.5, 0.2328], ["H", 0.0, 0.8333, 0.2328], ["H", 1.0, 0.3333, 0.2328], ["O", 0.8723, 0.7291, 0.5775], ["La", 0.8372, 0.6064, 0.7288], ["O", 0.4029, 0.5512, 0.6856], ["O", 0.4984, 0.9889, 0.5776], ["O", 0.4132, 0.631, 0.9041], ["O", 0.0463, 0.8156, 0.8156], ["La", 0.947, 0.9158, 0.6095], ["Ca", 0.4858, 0.3117, 0.9443], ["O", 0.2443, 0.4686, 0.6215], ["Ca", 0.2625, 0.4548, 0.7201], ["O", 0.7445, 0.7634, 0.6287], ["O", 0.6589, 0.8543, 0.9627], ["Ca", 0.2615, 0.865, 0.833], ["O", 0.249, 0.7712, 0.6762], ["O", 0.859, 0.2022, 0.9623], ["O", 0.563, 0.8245, 0.6623], ["O", 0.5221, 0.9656, 0.7137], ["Ca", 0.8217, 0.9087, 0.9328], ["O", 0.3352, 0.9944, 0.7509], ["La", 0.1937, 0.2506, 0.8804], ["La", 0.6369, 0.9233, 0.6189], ["O", 0.9636, 0.5553, 0.7731], ["La", 0.6412, 0.104, 0.9422], ["Ca", 0.2712, 0.8252, 0.7179], ["O", 0.2871, 0.1567, 0.7932], ["Ca", 0.3085, 0.9282, 0.607], ["La", 0.4499, 0.1386, 0.8833], ["O", 0.0689, 0.3662, 0.7491], ["La", 0.2317, 0.8068, 0.9465], ["O", 0.5223, 0.5045, 0.9637], ["O", 0.5684, 0.4438, 0.6323], ["Ca", 0.8714, 0.1477, 0.8828], ["O", 0.3654, 0.3709, 0.7469], ["O", 0.6743, 0.7029, 0.7256], ["O", 0.4499, 0.9548, 0.966], ["O", 0.493, 0.9986, 0.8529], ["O", 0.872, 0.3615, 0.8176], ["O", 0.5881, 0.4476, 0.7921], ["O", 0.8067, 0.5817, 0.6808], ["O", 0.3349, 0.8725, 0.9082], ["La", 0.9936, 0.3126, 0.6099], ["La", 0.6002, 0.2117, 0.5947], ["Ca", 0.8036, 0.9044, 0.7645], ["O", 0.957, 0.6314, 0.9741], ["La", 0.0807, 0.4103, 0.8371], ["O", 0.3549, 0.4449, 0.8535], ["La", 0.4267, 0.6815, 0.8237], ["O", 0.6354, 0.276, 0.9143], ["Ca", 0.1594, 0.1298, 0.9436], ["O", 0.8208, 0.7071, 0.7703], ["O", 0.526, 0.0735, 0.6294], ["O", 0.1794, 0.7909, 0.5759], ["O", 0.0609, 0.383, 0.8861], ["O", 0.6901, 0.4258, 0.5742], ["Ca", 0.0291, 0.6899, 0.6606], ["Ca", 0.5261, 0.7638, 0.7065], ["O", 0.6641, 0.2007, 0.6771], ["O", 0.3587, 0.1625, 0.581], ["La", 0.5584, 0.5763, 0.8827], ["Ca", 0.9865, 0.6313, 0.5979], ["O", 0.3518, 0.6753, 0.7389], ["Ca", 0.3374, 0.3317, 0.6049], ["O", 0.3779, 0.7701, 0.6181], ["La", 0.4734, 0.2319, 0.7605], ["O", 0.5913, 0.7466, 0.8568], ["O", 0.242, 0.4612, 0.8018], ["O", 0.5741, 0.3135, 0.8521], ["O", 0.6964, 0.002, 0.908], ["Ca", 0.7241, 0.3865, 0.6541], ["O", 0.6848, 0.3418, 0.9649], ["La", 0.3104, 0.6169, 0.5878], ["O", 0.1796, 0.323, 0.963], ["La", 0.115, 0.8927, 0.771], ["O", 0.0562, 0.498, 0.5765], ["O", 0.2601, 0.1141, 0.8535], ["O", 0.9317, 0.4806, 0.6327], ["La", 0.4153, 0.3185, 0.8248], ["O", 0.0784, 0.8315, 0.6267], ["O", 0.804, 0.1951, 0.5797], ["Ca", 0.6575, 0.5967, 0.5965], ["O", 0.9857, 0.9506, 0.9636], ["O", 0.5944, 0.1536, 0.7875], ["O", 0.4497, 0.5025, 0.5769], ["O", 0.3276, 0.1281, 0.9655], ["O", 0.6433, 0.8076, 0.5804], ["La", 0.8467, 0.5912, 0.8043], ["O", 0.0571, 0.7765, 0.7301], ["Ca", 0.5128, 0.8598, 0.884], ["La", 0.8494, 0.3006, 0.7714], ["La", 0.7349, 0.1664, 0.7126], ["O", 0.3362, 0.2336, 0.9101], ["O", 0.008, 0.1703, 0.8472], ["La", 0.5478, 0.5887, 0.7626], ["O", 0.7146, 0.3356, 0.7387], ["Ca", 0.1844, 0.5847, 0.7711], ["O", 0.232, 0.6579, 0.849], ["O", 0.7348, 0.6647, 0.9164], ["La", 0.8165, 0.529, 0.9346], ["O", 0.3205, 0.7912, 0.7967], ["O", 0.011, 0.1404, 0.9137], ["Ca", 0.0704, 0.0327, 0.8235], ["O", 0.0482, 0.5817, 0.9252], ["O", 0.5828, 0.78, 0.7866], ["O", 0.1425, 0.2819, 0.5787], ["O", 0.7478, 0.0657, 0.7534], ["O", 0.8939, 0.0796, 0.6235], ["Ca", 0.1705, 0.2641, 0.7729], ["La", 0.0466, 0.3629, 0.9364], ["Ca", 0.6485, 0.1892, 0.8288], ["O", 0.2849, 0.6448, 0.9645], ["Ca", 0.3232, 0.6408, 0.6546], ["O", 0.012, 0.0321, 0.78], ["La", 0.6232, 0.6201, 0.6638], ["Ca", 0.4797, 0.6587, 0.9457], ["La", 0.5022, 0.9274, 0.7666], ["Ca", 0.478, 0.9803, 0.669], ["Ca", 0.2051, 0.6214, 0.8917]]}, "definitions": "The barrier for holes is the channel's valence edge less the insulator's, and that for electrons is the insulator's conduction edge less the channel's. By our own rule, the glass's valence edge passes over one filled level for every 20 anions, which in oxides usually puts it 0.2 to 0.7 eV under the highest, and with nitrogen can put it further. Its conduction edge passes over up to as many empty levels that are spread over fewer than ten atoms.", "run_times": ["r²SCAN and HSE06 on the channel's crystal (4 atoms): 11 s on 16 vCPUs (Intel Xeon).", "melt, quench and vibrations of the glass with PET-MAD, 6 runs (99 atoms): 1,906 to 2,664 s each on 4 vCPUs (AMD EPYC).", "r²SCAN relaxation of the glass in the DFT code, 6 runs (99 atoms): 201 to 595 s each on 16 vCPUs (AMD EPYC).", "levels of the glass in the DFT code, once with HSE06 and twice with dielectric-dependent PBE0, 6 runs (99 atoms): 333 to 953 s each on 16 vCPUs (AMD EPYC, Intel Xeon).", "melt and quench of the insulator on the channel with PET-MAD, 10 runs (285 atoms): 724 to 1,442 s each on 16 vCPUs (AMD EPYC, Intel Xeon).", "r²SCAN relaxation of the stack in the DFT code, 10 runs (375 atoms): 746 to 1,560 s each on 16 vCPUs (AMD EPYC, Intel Xeon)."]}